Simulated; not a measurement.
{"formula": "W2SeS3", "space_group": "P-6m2", "property": "thermal expansion", "method": {"name": "the quasi-harmonic approximation to first order (Grüneisen's relation), by finite displacements in r²SCAN+rVV10", "program": "The DFT code for the forces and stresses, with our own scripts for the phonons and their sums", "known_error": "In our test of r²SCAN+rVV10 on four simple layered crystals, none of them a halide, a metal or a magnet, the mean coefficient was up to 15% from the measured one, and an axis's up to a third."}, "notes": ["The phonons are frozen waves at the 4 distinct wavevectors of a superlattice 12.8 Å across, in supercells of up to 48 atoms, with the crystal pulled and pushed by up to 0.8%. The modes that bend and part the layers lie in a small part of the zone, so our own scripts interpolate the force constants to a dense mesh, leaving out the long-range field of any polar mode.", "The modes and the stiffness are kept as at 0 K, so above 300 K a real crystal's coefficient usually rises further than these do.", "The full quasi-harmonic approximation, which lets the crystal soften as it swells and here, as a simplification, takes each frequency as a straight line in the strain, tends to overshoot in insulators.", "The listed modes are at the volume of 0 K, and their Grüneisen parameters are for pressure from all sides. A single mode's is less sure than a group's, above all at a low frequency.", "Left out are defects, melting and other changes of phase, and any anharmonicity beyond the modes' shift with strain.", "A mean coefficient is over the directions, and at one temperature unless a range is named. The bulk moduli are Reuss's bound. Those at 0 and 300 K are the static lattice's at those temperatures' volumes, so they have only the softening that comes from swelling. The modes are grouped by frequency, and their Grüneisen parameters are weighted by heat capacity. Those, the thermal pressures and any compliances are at the volume of 0 K with zero-point motion, and the mean coefficient is the thermal pressure over three times the modulus there.", "Wavevectors q are in the reciprocal axes of the conventional cell.", "The values leave out spin–orbit coupling.", "The remaining notes are on the crystal's structure and ground state.", "With spin–orbit coupling a gap in r²SCAN+rVV10 is usually too narrow, so it needn't be nearer the real one than the gap without."], "caution": "Some of these results are doubtful; see the notes after them.", "values": {"mean_linear_expansion_at_300_K_1e-6_per_K": 7.1, "expansion_by_axis_at_300_K_1e-6_per_K": {"a": 5.8, "b": 5.8, "c": 9.5}, "thermal_pressure_by_axis_at_300_K_MPa_per_K": {"a": 1.8, "b": 1.8, "c": 0.57}, "compliances_at_0_K_per_TPa": {"S11 + S12": 3.44, "S13": -0.72, "S33": 21.4}, "mean_linear_expansion_by_temperature_1e-6_per_K": {"100 K": 4.4, "200 K": 6.3, "300 K": 7.1, "400 K": 7.4, "500 K": 7.5, "700 K": 7.7, "1000 K": 7.7, "1300 K": 7.8}, "mean_linear_expansion_from_300_to_1000_K_1e-6_per_K": 7.6, "fully_quasi_harmonic_expansion_at_300_K_1e-6_per_K": 7.4, "mean_gruneisen_parameter_at_300_K": 0.44, "mean_frequency_by_half_of_the_modes_cm-1": {"lower": 162, "upper": 357}, "gruneisen_parameter_by_half_of_the_modes": {"lower": 0.6, "upper": 0.3}, "part_of_mean_expansion_by_half_of_the_modes_1e-6_per_K": {"lower": 4.8, "upper": 2.2}, "thermal_pressure_at_300_K_MPa_per_K": 0.83, "zero_point_swelling_percent_of_volume": 0.34, "volume_at_300_K_Å3_per_atom": 18.86, "density_at_300_K_g_per_cm3": 7.96, "static_bulk_modulus_GPa": 41, "bulk_modulus_at_0_K_GPa": 39, "bulk_modulus_at_300_K_GPa": 38, "heat_capacity_at_constant_pressure_at_300_K_J_per_K_mol_atoms": 21.7, "specific_heat_at_300_K_J_per_g_K": 0.239, "calculated_wavevectors": [{"at": "Γ", "modes_as_cm-1_and_gruneisen_parameter": [[16, 6.6], [16, 6.6], [17, 6.5], [17, 6.5], [24, 6.6], [24, 6.6], [28, 8.4], [30, 8.4], [42, 8.5], [178, 0.2], [178, 0.2], [253, 0.15], [253, 0.15], [255, 0.29], [293, 0.22], [293, 0.22], [293, 0.25], [293, 0.25], [294, 0.29], [294, 0.29], [317, 0.2], [351, 0.22], [351, 0.22], [351, 0.22], [351, 0.22], [351, 0.22], [351, 0.22], [420, 0.17], [421, 0.24], [423, 0.33], [433, 0.21], [435, 0.28], [436, 0.33]]}, {"at": "q = (1/4, 0, 0)", "modes_as_cm-1_and_gruneisen_parameter": [[72, 1.2], [81, 1.3], [82, 1.2], [82, 1.2], [84, 0.5], [95, 0.3], [96, 0.5], [97, 0.6], [123, 0.4], [139, 0.3], [140, 0.4], [141, 0.4], [191, 0.21], [218, 0.28], [231, 0.28], [253, 0.18], [273, 0.26], [290, 0.23], [307, 0.22], [308, 0.25], [309, 0.29], [333, 0.28], [333, 0.3], [334, 0.32], [344, 0.24], [344, 0.26], [345, 0.27], [353, 0.25], [354, 0.27], [354, 0.29], [390, 0.27], [391, 0.31], [393, 0.37], [411, 0.21], [413, 0.28], [415, 0.35]]}, {"at": "M", "modes_as_cm-1_and_gruneisen_parameter": [[107, 0.3], [129, 0.2], [130, 0.3], [130, 0.3], [133, 0.3], [135, 0.3], [142, 0.3], [143, 0.4], [145, 0.5], [173, 0.21], [173, 0.23], [174, 0.27], [201, 0.22], [224, 0.39], [245, 0.31], [251, 0.22], [272, 0.3], [274, 0.31], [318, 0.23], [319, 0.27], [320, 0.31], [336, 0.27], [337, 0.3], [337, 0.33], [340, 0.35], [342, 0.43], [345, 0.52], [367, 0.3], [367, 0.33], [368, 0.36], [369, 0.3], [370, 0.34], [370, 0.33], [406, 0.3], [406, 0.3], [407, 0.32]]}, {"at": "q = (1/4, 1/4, 0)", "modes_as_cm-1_and_gruneisen_parameter": [[117, 0.5], [124, 0.4], [136, 0.4], [138, 0.4], [139, 0.3], [139, 0.5], [144, 0.3], [145, 0.3], [146, 0.4], [167, 0.2], [167, 0.2], [168, 0.3], [215, 0.3], [225, 0.33], [231, 0.29], [262, 0.23], [267, 0.28], [268, 0.3], [330, 0.27], [332, 0.31], [333, 0.35], [343, 0.33], [344, 0.38], [346, 0.42], [346, 0.28], [347, 0.35], [348, 0.32], [357, 0.3], [357, 0.32], [357, 0.32], [359, 0.32], [359, 0.33], [359, 0.34], [399, 0.27], [400, 0.3], [402, 0.34]]}]}, "structure": {"cell": {"a": 3.2, "c": 25.322}, "sites": [["W", "1a", 0, 0, 0], ["W", "1b", 0, 0, 0.5], ["W", "2h", "1/3", "2/3", 0.2457], ["Se", "2h", "1/3", "2/3", 0.4328], ["S", "2g", 0, 0, 0.1844], ["S", "2g", 0, 0, 0.307], ["S", "2h", "1/3", "2/3", 0.0613]], "relaxed_in": "r²SCAN+rVV10", "starting_structure": "a calculated one from the Alexandria database"}, "ground_state": {"method": "r²SCAN+rVV10", "program": "dft", "energy_above_hull_meV_per_atom": 10, "magnetic_order": "none"}, "notes_on_the_results": {"notes": ["As a check, a set that samples the zone more coarsely (the 3 distinct wavevectors of a superlattice 9.6 Å across, in supercells of up to 36 atoms) gives a mean coefficient of 6.9 × 10⁻⁶/K and a mean Grüneisen parameter of 0.43, both at 300 K. Along an axis the two sets' coefficients differ by up to 0.4 × 10⁻⁶/K.", "In the coarser set of wavevectors, the Grüneisen parameters of the groups of modes differ by up to 0.02, and their mean frequencies by up to 1%.", "No mode at these wavevectors has a negative Grüneisen parameter.", "In DFT the crystal has no imaginary mode at the wavevectors that were calculated for these numbers, at the volume that it has at rest. It is stable throughout the zone in the learned potentials PET-OMAD and PET-MAD, on structures that the potentials relaxed and DFT didn't.", "In its harmonic spectrum, by frozen waves, a mode at Γ or on the zone's boundary is too soft, beside the calculation's noise, to be sure of its frequency or that it's real.", "The remaining notes are on the crystal's structure and ground state.", "The crystal's relaxation began in space group P3m1 with 12 atoms in the primitive cell, and ended within 0.03 Å of the higher symmetry of space group P-6m2.", "At its size, the gap in r²SCAN+rVV10 is typically 20 to 40% too narrow, by our tests, and can be under half the real one."]}, "run_times": {"this_property": ["The learned potential PET-OMAD, relaxation, and quasi-harmonic phonons in supercells (12-atom unit cell): 3.9 min on 4 vCPUs (AMD EPYC).", "The learned potential PET-MAD, relaxation, and quasi-harmonic phonons in supercells (12-atom unit cell): 4.5 min on 4 vCPUs (AMD EPYC).", "The learned potential PET-OMat, relaxation (12 atoms): 15 s on 4 vCPUs (AMD EPYC).", "r²SCAN+rVV10 single point, 20 runs (12 atoms, 200 k-points): 21 to 33 s each on 4 vCPUs (AMD EPYC), summing to 8.8 min.", "r²SCAN+rVV10 single point, 320 runs: from 9 s (12 atoms, 120 k-points) to 58 s (48 atoms, 28 k-points) on 16 vCPUs (AMD EPYC), summing to 2.5 h.", "Together these used 41 vCPU-hours."]}}